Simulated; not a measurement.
{"formula": "K2Cu2Cl5", "space_group": "Ima2", "property": "magnetic ground state among collinear orders", "method": {"name": "r²SCAN+rVV10", "program": "dft", "known_error": "On oxides and halides that come out as metals without a U in our tests, it told rightly whether a magnet has a net moment or is an antiferromagnet in 25 of 44, and gave moments to 32 of 38 that have no magnetic order. Its competing phases and elements may have used any of our builds. Put on one zero, their energies agreed within 0.13 meV per atom in nine of ten, but about one magnetic run in fifty ended in another state."}, "notes": ["The moments are spins alone, and a site's is that within a sphere whose radius is about 0.4 of its atom's shortest bond.", "A label such as Cu1 counts that element's sites, in the structure's order.", "Without a U, r²SCAN+rVV10 can turn an insulating oxide or halide with moments into a metal.", "r²SCAN+rVV10 can give a metal moments that are too large, or that the real one lacks, and can choose the wrong order."], "caution": "Some of these results are doubtful; see the notes after them.", "values": {"magnetic_order": "ferromagnetic", "kind_of_order_is_decided_in_this_method": false, "net_moment_μB_per_formula_unit": 0.62, "magnetisation_T": 0.033, "site_moments_μB": {"Cu1": 0.05, "Cu2": 0.38, "Cl1": 0.06, "Cl3": 0.03}, "spin_polarisation_at_fermi_level_percent": -82, "list_of_orders": [{"order": "parallel spins", "energy_meV_per_magnetic_atom": 0}, {"order": "the ground state's order", "energy_meV_per_magnetic_atom": 0.9}, {"order": "spins opposed in all of the Cu2–Cu2 pairs at 3.95 Å", "energy_meV_per_magnetic_atom": 33}, {"order": "no moments", "energy_meV_per_magnetic_atom": 114}]}, "structure": {"cell": {"a": 20.345, "b": 6.561, "c": 6.567}, "sites": [["K", "8c", 0.1091, 0.005, 0], ["Cu", "4a", 0, 0, 0.4976], ["Cu", "4b", 0.25, 0.5824, 0.0447], ["Cl", "4b", 0.25, 0.5922, 0.4038], ["Cl", "8c", 0.0012, 0.7495, 0.2481], ["Cl", "8c", 0.1448, 0.0109, 0.4878]], "relaxed_in": "r²SCAN+rVV10", "starting_structure": "a calculated one from the Alexandria database"}, "ground_state": {"method": "r²SCAN+rVV10", "program": "dft", "energy_above_hull_meV_per_atom": 0}, "notes_on_the_results": {"notes": ["By their coarse meshes of k-points, the list's energies can be several meV off.", "The polarisation is averaged over about 0.1 eV, and is negative since it favours the minority spin.", "The magnetic order is undecided, since the lowest states are too close to rank with confidence. One of them has opposed spins and no net moment, and the values are for another.", "This is the lowest state found from nine collinear starts. The list's distances and energies, per magnetic atom, are from rougher runs with fewer k-points, on the structure relaxed from parallel spins. With the full k-points, and relaxed only where that promised a gain, the best other state lies 1.0 meV per magnetic atom higher. The atoms that count as magnetic here are half of the Cu."]}}